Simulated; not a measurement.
{"formula": "NbPd12Cu3", "space_group": "P4/mmm", "property": "optical response and colour of a metal", "method": {"name": "r²SCAN", "program": "dft", "known_error": "In our tests on 21 metals, its reflectance near 633 nm missed the measured one by 4 percentage points in the median, but by 19 to 28 in copper, TiN and AuAl₂, and in an earlier test by 38 in VN."}, "notes": ["The spectrum is that of independent particles, without local fields or spin–orbit coupling. The free electrons' damping isn't calculated, but taken as 0.1 eV. The transitions between bands are smeared by 0.1 eV, and their lifetimes, which would smooth peaks and dips, are left out.", "A reflectance is a flat surface's at normal incidence, and the colour is that of its mirror reflection in daylight. They and ε are means over polarisations. The film is free-standing and has that mean ε, and the sunlight is AM1.5G. The sphere is far smaller than the wavelength, and a value for a range is a mean over photon energy. The dip is the lowest clear local minimum from 390 to 750 nm, and its place is only rough.", "The lowest plasmon is taken as the first energy at which ε₁ rises through zero with an ε₂ under 2, or under 5 if that zero is sharp. The strongest peak of energy loss can lie far higher. Over 8 eV ε₁ often grazes zero, so the plasmon can be many eV wide, and another zero could have counted. Its energy hasn't been tested against measurement."], "values": {"unscreened_plasma_energy_of_free_electrons_eV": 3.6, "least_unscreened_plasma_energy_over_polarisations_eV": 2.61, "polarisation_of_plasmon_and_onset": "across c", "lowest_plasmon_eV": 8.16, "interband_onset_eV": null, "reflectance_percent": {"450 nm": 56, "550 nm": 63, "633 nm": 69, "650 nm": 69}, "permittivity_at_633_nm": {"ε1": -13, "ε2": 22}, "dip_in_reflectance": {"wavelength_nm": 460, "reflectance_percent": 55}, "interband_ε2": {"0.5 eV": 105, "0.75 eV": 111, "1 eV": 63, "1.25 eV": 40, "1.5 eV": 35, "2 eV": 20, "3 eV": 16, "5 eV": 6.0}, "plasmonic_quality_−ε1/ε2_at_633_nm": 0.62, "colour_CIELAB": {"L*": 84, "a*": 2, "b*": 6, "C*": 7}, "sunlight_absorbed_by_an_opaque_piece_percent": 31, "daylight_through_a_10_nm_film_percent": 22, "width_of_hyperbolic_range_eV": 0.0, "absorption_of_a_small_sphere_in_water_um2_per_um3": {"400 to 700 nm": 14, "700 to 1350 nm": 3.3}, "mean_interband_ε2_from_800_to_2500_nm": 71}, "structure": {"cell": {"a": 3.886, "c": 15.306}, "sites": [["Nb", "1a", 0, 0, 0], ["Pd", "1c", 0.5, 0.5, 0], ["Pd", "1d", 0.5, 0.5, 0.5], ["Pd", "2h", 0.5, 0.5, 0.2528], ["Pd", "4i", 0, 0.5, 0.1265], ["Pd", "4i", 0, 0.5, 0.3773], ["Cu", "1b", 0, 0, 0.5], ["Cu", "2g", 0, 0, 0.2553]], "relaxed_in": "r²SCAN", "starting_structure": "a calculated one from the Alexandria database"}, "ground_state": {"method": "r²SCAN", "program": "dft", "energy_above_hull_meV_per_atom": 41, "magnetic_order": "none"}, "notes_on_the_results": {"notes": ["The free electrons' plasma energy is 3.60 eV (4.0 across c and 2.6 along c). The plasmon is given for light polarised across c, where the crystal conducts best. That polarisation's ε₁ first rises through zero at 0.55 eV, but with an ε₂ of 104 that is too damped to count as a plasmon. The lowest zero that is sharp, or has little loss, is the plasmon at 8.16 eV.", "For light polarised across c, the ε₂ of the transitions between bands is already over 1 at 0.3 eV, the lowest energy that is looked at, so no onset is given. A clear window, in which it stays under 1 just above the plasmon, is looked for only where the plasmon lies under 5 eV.", "The absorption of a small sphere of it in water has no strong, clear peak between 0.5 and 5 eV, but rises to 89 μm² per μm³ by 5 eV. The sphere's plasmon needs ε₁ near −3.5 and a small ε₂.", "From 0.3 eV, the lowest energy that is looked at, to 0.54 eV, ε₁ is negative for one polarisation and positive for another. But to count as hyperbolic it has to be larger in size than ε₂ in both, and no such range is 0.05 eV wide. Within that stretch it comes nearest at 0.30 eV, where ε is −139 + 195i across c and 31 + 223i along c."]}, "run_times": {"this_property": ["r²SCAN single point with independent-particle optics (16 atoms, 256 k-points, 128-point k-mesh for the optics, 281 bands, k·p interpolation between the k-points): 6.8 min on 4 vCPUs (Intel Xeon)."]}}